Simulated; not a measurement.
{"formula": "Na2BaFeV2O8", "space_group": "C2/m", "property": "lattice thermal conductivity", "of": {"temperature_K": 300}, "method": {"name": "harmonic phonons by finite displacements in r²SCAN+U", "program": "Our DFT code for the forces and phonopy 4.13 for the interpolation, with our own scripts for the force constants and sums", "known_error": "In our tests of r²SCAN, 11 of 136 crystals with a measured structure had an imaginary mode, and in 7 crystals whose lowest mode was at 20i to 73i cm⁻¹, VASP's lay within 9 cm⁻¹ of it."}, "notes": ["Wavevectors q are in the reciprocal axes of the conventional cell.", "The remaining notes are on the crystal's structure and ground state.", "In our tests on oxides, the gap in r²SCAN with a U missed measured ones by 0.5 eV on average, and was about as often too wide as too narrow.", "r²SCAN+U can choose the wrong magnetic order, or give one to a crystal that really has none.", "With a U, an order of the d orbitals can distort a crystal far more than it really does."], "caution": "Some of these results are doubtful; see the notes after them.", "values": {"conductivity_W_per_m_K": null}, "structure": {"cell": {"a": 9.767, "b": 5.564, "c": 7.066, "beta": 90.02}, "sites": [["Na", "4i", 0.3366, 0, 0.6624], ["Ba", "2a", 0, 0, 0], ["Fe", "2c", 0, 0, 0.5], ["V", "4i", 0.333, 0, 0.2273], ["O", "4i", 0.1692, 0, 0.3132], ["O", "4i", 0.335, 0, 0.9883], ["O", "8j", 0.085, 0.2517, 0.683]], "relaxed_in": "r²SCAN+U (U = 2.5 eV on Fe and 1 eV on V)", "starting_structure": "a measured one from the Crystallography Open Database"}, "ground_state": {"method": "r²SCAN+U", "program": "our DFT code", "energy_above_hull_meV_per_atom": 0, "magnetic_order": "ferromagnetic", "kind_of_order_is_decided_in_this_method": false}, "notes_on_the_results": {"notes": ["No conductivity was calculated, since the Boltzmann equation needs every phonon to be real.", "There are imaginary modes at 6 of the 6 wavevectors that were calculated. The lowest calculated mode is 327i cm⁻¹ at the zone-boundary point q = (1, 0, 0). It has 95% of its kinetic energy on O. O moves furthest. So the crystal, as calculated, would distort at 0 K. But the noise in the force constants is put at 0.15 eV/Å², far above the usual. With a Hubbard U that can mean that the slightest shifts rearrange the electrons, so that the forces aren't proportional to them. The size of that frequency then means little.", "With a Hubbard U, so large an imaginary mode, beside unusually noisy force constants, may mean that the electrons' calculated state is itself unstable, or nearly so, to an order of charges or orbitals that its cell or symmetry leaves out. It then doesn't show that the real crystal distorts. So none of its frequencies counts as a value.", "Its d or f orbitals are ordered, and how its modes split depends on which of their states the search found.", "The remaining notes are on the crystal's structure and ground state.", "The crystal's structure is within 0.1 Å of space group P-3m1.", "The crystal's relaxation began in space group P-3m1 with 14 atoms in the primitive cell, and didn't keep that symmetry.", "The magnetic order is undecided, since the lowest states are too close to rank with confidence.", "The gap depends on the order: in r²SCAN+U and on the same k-points, another state, with opposed spins and no net moment, has a gap that is 0.07 eV wider."]}, "run_times": {"this_property": ["Our DFT code, r²SCAN+U single point, 117 runs (spin-polarised): from 13 s (14 atoms, 144 k-points) to 2.8 min (28 atoms, 72 k-points) on 16 vCPUs (AMD EPYC), summing to 2.8 h.", "Our DFT code, PBEsol+U single point, 4 runs (14 atoms, spin-polarised): from 9 s (36 k-points, light settings) to 26 s (48 k-points) on 4 vCPUs (AMD EPYC), summing to 58 s.", "Our DFT code, PBEsol+U search for the lowest filling of the orbitals, 2 runs (14 atoms, 18 k-points, spin-polarised, light settings): 8 to 31 s each on 4 vCPUs (AMD EPYC).", "Our DFT code, PBEsol+U relaxation, 2 runs (14 atoms, spin-polarised): 12 s (48 k-points, 8 steps) and 16 s (240 k-points, 2 steps) on 16 vCPUs (AMD EPYC).", "Our DFT code, PBEsol+U single point with band energies, 2 runs (14 atoms, 240 k-points, spin-polarised): 11 s (bands at 16 k-points) and 20 s (bands at 88 k-points) on 16 vCPUs (AMD EPYC).", "Our DFT code, PBEsol+U DFPT permittivity and Born charges with their ground state (14 atoms, 90 k-points, further k-points of its own for the field's response, spin-polarised): 86 s on 16 vCPUs (AMD EPYC).", "phonopy, phonon spectrum and thermal properties from given force constants (14 atoms): 20 s on 4 vCPUs (Intel Xeon).", "phonopy, phonon density of states from given force constants (14 atoms): 9 s on 4 vCPUs (Intel Xeon).", "Together these used 45 vCPU-hours."]}}